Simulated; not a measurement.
{"formula": "Ti5Fe4Zn", "space_group": "P4/mmm", "property": "magnetic moments under pressure", "method": {"name": "r²SCAN, from cells of slightly less and more volume with the shape and atoms relaxed, at 0 K", "program": "dft", "known_error": "In our tests of r²SCAN on three strongly magnetic metals, the net moment's fall with pressure was within 12% of the measured one in two of them, but three times too small in YFe₂, and in 29 crystals whose d ln m/d ln V was 1 or more, another meta-GGA found no magnetic order in half, and typically differed by a factor of two in the rest."}, "notes": ["The remaining notes are on the crystal's structure and ground state.", "r²SCAN puts the magnetic metals Cr, Fe and Co too low in energy beside many of their compounds, so one that has been made can seem unstable, most of all where that element is among its competing phases.", "r²SCAN can give a metal moments that are too large, or that the real one lacks, and can choose the wrong order."], "caution": "The crystal's structure or ground state is in some doubt; see the notes after the results.", "values": {"log_moment_slope_with_log_volume": 6.14, "hydrostatic_bulk_modulus_GPa": 151}, "structure": {"cell": {"a": 2.973, "c": 15.136}, "sites": [["Ti", "1a", 0, 0, 0], ["Ti", "2g", 0, 0, 0.1934], ["Ti", "2g", 0, 0, 0.3863], ["Fe", "2h", 0.5, 0.5, 0.0964], ["Fe", "2h", 0.5, 0.5, 0.2922], ["Zn", "1d", 0.5, 0.5, 0.5]], "relaxed_in": "r²SCAN", "starting_structure": "a calculated one from the Alexandria database"}, "ground_state": {"method": "r²SCAN", "program": "dft", "energy_above_hull_meV_per_atom": 17, "magnetic_order": "antiferromagnetic"}, "notes_on_the_results": {"notes": ["With 2% less and more volume (steps of 0.02 in ln V), and the shape and atoms relaxed, in the same magnetic order, the pressure changes by +3.17 and −2.87 GPa, which is a bulk modulus of 151 GPa. Each 1% of volume changes a by 0.32% and c by 0.36%.", "The integral of the spin density's size, which is 0.58 μB per atom, changes by −11.14% when squeezed and by +13.43% when stretched, so d ln m/d ln V is 6.14.", "The remaining notes are on the crystal's structure and ground state.", "Against the structure on which the magnetic orders were first compared, the lowest one's relaxation strains the crystal by up to 1.7% and shifts atoms by up to 0.08 Å."]}, "run_times": {"this_property": ["r²SCAN relaxation in a fixed cell, 5 runs (10 atoms, 676 k-points, spin-polarised): from 31 s (1 step) to 83 s (4 steps) on 16 vCPUs, summing to 4.2 min."]}}